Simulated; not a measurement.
{"formula": "SrAg(SO4)2", "space_group": "P-1", "property": "Bader charges", "method": {"name": "r²SCAN, with Bader's analysis of the density", "program": "our DFT code", "known_error": "In our tests on over 100 crystals, our DFT code's and VASP's mean charges of an element differed by 0.01 e in the median, and by about 0.3 e at most, in perchlorates, where our DFT code's match a calculation with all the electrons."}, "notes": ["Sites are numbered by element in the order of the structure's list, and are given only where an element's atoms differ by 0.05 e or more.", "A Bader charge is not an oxidation state: in a salt it's usually smaller, and in an alloy it also counts how the atoms share the space.", "Our own script averages the atoms' charges, and gives any maximum of the density on a bond between two like atoms of a non-metal or metalloid to those atoms.", "The remaining notes are on the crystal's structure and ground state.", "r²SCAN can choose the wrong magnetic order, or give one to a crystal that really has none."], "caution": "The crystal's structure or ground state is in some doubt; see the notes after the results.", "structure": {"cell": {"a": 4.86, "b": 4.902, "c": 7.67, "alpha": 86.89, "beta": 72.55, "gamma": 61.07}, "sites": [["Ag", "1a", 0, 0, 0], ["Sr", "1g", 0, 0.5, 0.5], ["S", "2i", 0.4685, 0.7745, 0.2574], ["O", "2i", 0.1925, 0.262, 0.8062], ["O", "2i", 0.2379, 0.0548, 0.1863], ["O", "2i", 0.3502, 0.833, 0.4609], ["O", "2i", 0.4726, 0.4914, 0.2024]], "relaxed_in": "r²SCAN", "starting_structure": "a calculated one from the Alexandria database"}, "values": {"mean_charges_e": {"Ag": 1.19, "Sr": 1.73, "S": 4.05, "O": -1.38}, "charges_of_unlike_sites_e": {"O1": -1.34, "O2": -1.33, "O3": -1.43, "O4": -1.4}, "mean_basin_volumes_Å3": {"Ag": 15.5, "Sr": 16.9, "S": 3.5, "O": 14.0}}, "ground_state": {"method": "r²SCAN", "program": "our DFT code", "energy_above_hull_meV_per_atom": 36, "magnetic_order": "antiferromagnetic"}, "notes_on_the_results": {"notes": ["The remaining notes are on the crystal's structure and ground state.", "The crystal's relaxation began in space group R-3 with 12 atoms in the primitive cell, and didn't keep that symmetry.", "Without a U, the gap in r²SCAN of a compound with moments on an open d shell can be several times too narrow."]}, "run_times": {"this_property": ["Our DFT code, r²SCAN single point with Bader charges (24 atoms, 144 k-points, spin-polarised): 45 s on 16 vCPUs (AMD EPYC)."]}}